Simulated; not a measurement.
{"material": "amorphous Ge₃₅Se₆₅", "family": "selector and phase-change alloys", "design": {"base": "Se", "second": "Ge", "second_percent": 35, "third": null, "third_percent": 0, "fourth": null, "fourth_percent": 0}, "nominal_atomic_percent": {"Ge": 35.0, "Se": 65.0}, "method": "One cell of this glass, which learned potentials quenched from the melt and DFT then relaxed. One cell's values scatter about the glass's. The melts were cooled under a load, which was chosen to bring six trial glasses near their measured densities. So fast a quench leaves more disorder than a real glass has, and the composition may really crystallise or unmix. VASP then calculated the cells in r²SCAN+rVV10 at one k-point, without spin. A cell counts as relaxed if no force is over 0.15 eV/Å. A learned potential proposes how the ions follow a strain or a field, and directions in which it slides are pinned. That can leave one cell's modulus a fifth too high. The moduli are Voigt's averages, an upper bound. Neighbours are counted within 0.4 Å of the sum of their covalent radii but not across four-membered rings, and their means are over the atoms. The mean bond length averages each kind of bond's median. The formation energy is from the elements' crystals and molecules, whose runs had their own cutoff and k-meshes, with no correction. The electrons' responses are plain r²SCAN's. The spectrum is of independent electrons on a finer mesh, with the empty bands raised by HSE06's shift. Tauc's line is fitted where α is 100,000 to 400,000 per cm. The index is at 1550 nm, from that spectrum alone. The index leaves out the defects' absorption, below the Tauc gap or under 0.25 eV in r²SCAN. A nearly gapless cell's index can be a fifth from the others'.", "check_against_measurements": {"summary": "Against measurements on chalcogenide films and glasses, this method's mean error, and its root-mean-square error in a change, were: density 3% low and 4% (32 cases, and 1 with no value); Young's modulus 14% low and 20% (32 cases); index 7% high and 11% (18 cases); dielectric constant κ 4% high and 24% (8 cases, and 2 with no value); Tauc gap 22% low and 29% (27 cases). Over amorphous materials of all sorts, they were 1% high and 2% for 50 bond lengths, and 1% high and 13% for 53 coordination numbers. Between like materials the Tauc gap did no better than predicting no change. There were too few cases to judge dielectric constant κ. No formation energy or thermal conductivity was compared.", "properties": {"density": {"bar": "met", "least_change_taken_as_resolved": "10%"}, "Young's modulus": {"bar": "missed, with an error in a change of 20%, against a bar of 13% and 44% for predicting no change", "least_change_taken_as_resolved": "22%"}, "refractive index": {"bar": "missed, with an error in a change of 11%, against a bar of 3.5% and 22% for predicting no change", "least_change_taken_as_resolved": "13%"}, "mean bond length": {"bar": "missed, with an error in a change of 2.7% among films, against a bar of 2% and 22% for predicting no change", "least_change_taken_as_resolved": "4%"}, "mean coordination number": {"bar": "missed, with an error in a change of 13% (15% among films), against a bar of 10% and 69% for predicting no change", "least_change_taken_as_resolved": "17%"}}, "failed": {"Tauc gap, between like materials": "an error in a change of 29%, against a bar of 9% and 24% for predicting no change"}}, "atoms_in_the_cell": {"Ge": 35, "Se": 65}, "density_g_per_cm3": 4.111, "youngs_modulus_gpa": 14.265, "mean_coordination": 2.68, "mean_bond_length_angstrom": 2.385, "formation_energy_ev_per_atom": -0.19, "bulk_modulus_gpa": 10.691, "shear_modulus_gpa": 5.583, "failures": [], "structure_from_the_learned_potential": {"cubic_cell_side_angstrom": 14.585, "positions_angstrom": {"Ge": [[6.57, 11.226, 10.106], [14.069, 14.042, 13.719], [8.84, 0.036, 0.431], [3.344, 4.936, 9.091], [4.683, 13.116, 0.117], [5.121, 0.285, 6.392], [11.426, 9.125, 11.844], [11.541, 6.381, 14.138], [6.803, 0.148, 9.145], [7.67, 6.049, 3.027], [4.243, 5.759, 2.828], [5.77, 3.525, 14.163], [9.274, 5.827, 6.422], [7.999, 11.991, 1.849], [6.772, 3.588, 8.273], [0.466, 8.647, 4.978], [7.416, 8.971, 7.276], [12.873, 12.573, 11.271], [6.993, 6.651, 10.087], [9.844, 9.298, 0.501], [6.126, 0.428, 2.862], [7.941, 2.219, 12.267], [10.346, 3.664, 4.332], [12.837, 0.989, 4.829], [13.822, 11.014, 6.517], [14.458, 4.818, 8.863], [4.055, 10.859, 12.777], [2.699, 7.67, 11.519], [5.369, 11.853, 6.866], [2.2, 5.523, 5.695], [12.879, 13.599, 7.938], [11.896, 7.795, 3.329], [3.251, 6.112, 14.031], [14.056, 0.572, 1.987], [12.057, 5.772, 10.66]], "Se": [[14.366, 7.54, 3.056], [4.777, 7.158, 12.542], [14.221, 2.415, 3.519], [8.065, 4.302, 4.936], [3.944, 4.425, 6.872], [13.148, 1.492, 14.581], [6.195, 10.119, 5.552], [8.236, 2.014, 9.734], [5.7, 6.763, 4.357], [4.494, 11.402, 8.988], [9.738, 10.415, 12.942], [4.123, 0.319, 1.567], [5.983, 4.26, 1.96], [7.37, 13.332, 10.906], [2.146, 9.992, 11.7], [3.445, 3.77, 13.922], [11.758, 12.202, 6.377], [5.791, 7.604, 8.179], [0.21, 12.231, 8.326], [10.546, 3.952, 1.954], [14.091, 6.835, 10.072], [6.657, 12.815, 3.621], [11.55, 13.994, 9.863], [1.236, 6.398, 12.876], [5.444, 1.865, 4.677], [6.207, 10.012, 12.078], [7.153, 12.939, 14.358], [3.475, 7.426, 1.386], [13.477, 8.693, 6.767], [5.44, 4.491, 10.235], [4.645, 1.058, 8.612], [10.363, 7.467, 10.467], [9.854, 1.059, 13.144], [0.701, 10.997, 4.662], [12.944, 8.121, 13.362], [10.472, 1.407, 4.935], [9.164, 8.12, 5.881], [2.627, 7.856, 5.612], [8.433, 10.493, 8.82], [5.908, 1.356, 13.134], [12.237, 12.537, 13.54], [7.675, 4.481, 13.062], [7.821, 9.678, 1.757], [4.165, 10.86, 0.604], [11.744, 9.761, 1.748], [8.76, 5.194, 8.679], [3.852, 13.226, 12.502], [13.027, 13.636, 3.5], [0.023, 4.961, 6.457], [12.282, 3.896, 9.191], [11.755, 4.538, 12.685], [7.932, 1.677, 1.874], [11.464, 5.217, 5.715], [7.217, 13.652, 6.97], [2.666, 7.228, 9.182], [1.054, 13.711, 0.891], [13.725, 1.047, 7.019], [12.308, 5.592, 1.74], [2.434, 4.437, 3.583], [0.39, 13.709, 11.553], [9.311, 7.052, 14.516], [3.704, 13.104, 5.737], [10.113, 13.032, 1.658], [1.607, 3.515, 9.866], [12.83, 10.367, 10.358]]}}, "structure_relaxed_by_dft": {"cubic_cell_side_angstrom": 14.582, "positions_angstrom": {"Ge": [[6.54, 11.293, 10.0], [14.118, 14.007, 13.657], [8.885, 0.104, 0.373], [3.345, 4.893, 9.331], [4.723, 13.199, 0.064], [5.126, 0.147, 6.291], [11.35, 9.191, 11.699], [11.36, 6.406, 13.996], [7.028, 0.11, 8.804], [7.931, 6.501, 3.907], [4.493, 5.615, 3.057], [5.735, 3.54, 14.477], [10.053, 5.84, 6.794], [7.993, 11.993, 1.765], [7.009, 3.703, 8.183], [0.319, 8.54, 5.02], [7.282, 8.772, 7.226], [12.881, 12.582, 11.199], [7.018, 6.398, 10.435], [9.844, 9.365, 0.367], [6.109, 0.335, 2.866], [7.723, 2.39, 12.027], [10.327, 3.711, 4.133], [12.828, 1.079, 4.726], [13.726, 11.041, 6.465], [14.477, 4.86, 8.94], [4.068, 10.953, 12.684], [2.72, 7.738, 11.715], [5.215, 11.699, 6.798], [2.239, 5.516, 5.832], [12.835, 13.706, 7.874], [11.721, 7.702, 3.174], [3.329, 6.241, 14.324], [14.165, 0.596, 1.942], [11.954, 5.832, 10.59]], "Se": [[14.224, 7.464, 3.073], [4.796, 7.289, 12.763], [14.223, 2.499, 3.414], [8.37, 4.383, 5.382], [3.901, 4.429, 7.078], [13.213, 1.465, 14.539], [5.797, 9.796, 5.596], [8.616, 1.707, 8.441], [5.648, 6.594, 4.859], [4.41, 11.389, 8.979], [9.724, 10.538, 12.815], [4.076, 0.272, 1.63], [6.177, 4.156, 2.226], [7.472, 13.389, 10.696], [2.132, 10.064, 11.675], [3.399, 3.907, 14.298], [11.706, 12.319, 6.297], [5.96, 7.202, 8.253], [0.188, 12.328, 8.194], [10.121, 4.166, 1.754], [14.096, 6.809, 10.258], [6.495, 12.633, 3.471], [11.58, 14.083, 9.852], [1.271, 6.603, 13.213], [5.519, 1.793, 4.677], [6.178, 10.036, 11.959], [7.17, 12.997, 14.294], [3.834, 7.432, 1.708], [13.313, 8.733, 6.816], [5.339, 4.333, 10.466], [4.797, 0.946, 8.498], [10.296, 7.566, 10.281], [9.746, 1.193, 13.158], [0.607, 10.883, 4.616], [12.831, 8.101, 13.207], [10.485, 1.384, 4.527], [9.02, 8.115, 5.691], [2.506, 7.878, 5.68], [8.303, 10.451, 8.627], [5.818, 1.466, 13.373], [12.27, 12.518, 13.478], [7.481, 4.563, 13.315], [7.852, 9.683, 1.677], [4.19, 10.928, 0.505], [11.787, 9.714, 1.584], [8.75, 4.911, 9.377], [3.935, 13.332, 12.428], [13.202, 13.663, 3.505], [0.039, 5.019, 6.561], [12.222, 4.029, 9.047], [11.46, 4.562, 12.548], [7.95, 1.551, 1.994], [11.903, 5.115, 5.019], [7.112, 13.322, 6.759], [2.671, 7.205, 9.403], [1.1, 13.652, 0.84], [13.568, 1.208, 6.984], [12.094, 5.528, 1.591], [2.559, 4.401, 3.749], [0.433, 13.641, 11.475], [9.172, 7.164, 14.366], [3.618, 13.025, 5.627], [10.11, 13.009, 1.598], [1.537, 3.498, 10.009], [12.816, 10.394, 10.25]]}}, "run_times": ["melt and quench on a learned NEP in LAMMPS, and an anneal on PET-MAD-S 1.6, 6 runs (100 atoms): 713 to 1,383 s each on 4 vCPUs (AMD EPYC, Intel Xeon).", "r²SCAN+rVV10 relaxation in VASP, 6 runs (100 atoms): 389 to 2,825 s each on 16 vCPUs (AMD EPYC, Intel Xeon).", "r²SCAN response to a field in VASP, 4 runs (100 atoms): 1,396 to 2,297 s each on 16 vCPUs (AMD EPYC).", "r²SCAN+rVV10 force constants in VASP, 4 runs (100 atoms): 418 to 488 s each on 16 vCPUs (AMD EPYC, Intel Xeon).", "r²SCAN+rVV10 elastic constants in VASP, 6 runs (100 atoms): 781 to 1,011 s each on 16 vCPUs (AMD EPYC, Intel Xeon).", "HSE06 levels in VASP, 4 runs (100 atoms): 139 to 210 s each on 16 vCPUs (AMD EPYC, Intel Xeon).", "r²SCAN optical spectrum in VASP, 4 runs (100 atoms): 366 to 671 s each on 16 vCPUs (AMD EPYC, Intel Xeon)."]}